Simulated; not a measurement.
{"formula": "MgTaIrZn", "space_group": "F-43m", "property": "Bader charges", "method": {"name": "r²SCAN, with Bader's analysis of the density", "program": "our DFT code", "known_error": "In our tests on over 100 crystals, our DFT code's and VASP's mean charges of an element differed by 0.01 e in the median, and by about 0.3 e at most, in perchlorates, where our DFT code's match a calculation with all the electrons."}, "notes": ["A Bader charge is not an oxidation state: in a salt it's usually smaller, and in an alloy it also counts how the atoms share the space.", "Our own script averages the atoms' charges, and gives any maximum of the density on a bond between two like atoms of a non-metal or metalloid to those atoms.", "The values leave out spin–orbit coupling.", "The remaining notes are on the crystal's structure and ground state.", "In an intermetallic compound, boride, carbide or silicide of a transition metal, the gap in r²SCAN can be too wide as well as too narrow."], "structure": {"cell": {"a": 6.286}, "sites": [["Mg", "4a", 0, 0, 0], ["Ta", "4b", 0.5, 0.5, 0.5], ["Ir", "4c", 0.25, 0.25, 0.25], ["Zn", "4d", 0.75, 0.75, 0.75]], "relaxed_in": "r²SCAN", "starting_structure": "a calculated one from the Open Quantum Materials Database"}, "values": {"mean_charges_e": {"Mg": 1.61, "Ta": 1.14, "Ir": -2.42, "Zn": -0.33}, "mean_basin_volumes_Å3": {"Mg": 5.0, "Ta": 15.1, "Ir": 26.8, "Zn": 15.2}}, "ground_state": {"method": "r²SCAN", "program": "our DFT code", "energy_above_hull_meV_per_atom": 98, "magnetic_order": "none"}, "run_times": {"this_property": ["Our DFT code, r²SCAN single point with Bader charges (4 atoms, 15×15×15 k-mesh): 19 s on 4 vCPUs (Intel Xeon)."]}}